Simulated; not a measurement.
{"formula": "Ca2RhAg", "space_group": "P4/mmm", "property": "electric field gradients and quadrupole couplings", "method": {"name": "r²SCAN", "program": "dft", "known_error": "In our tests on 74 crystals, 83 quadrupole couplings of various elements lay typically 10% from the measured ones, and within 25% four times in five, though small ones can be far off."}, "notes": ["The gradients are for atoms at rest. Vzz is the tensor's principal value of largest size. A coupling is the size of eQVzz/h, for the isotope's tabulated quadrupole moment Q (Stone, IAEA, INDC(NDS)-0833, 2021)."], "caution": "Some of these results are doubtful; see the notes after them.", "values": {"sites": {"Ca": {"Vzz_1e21_V_per_m2": -0.16, "asymmetry": 0.0, "Vzz_axis": "along c", "isotope": "43Ca", "quadrupole_coupling_size_MHz": 0.158, "highest_NQR_line_MHz": 0.034}, "Rh": {"Vzz_1e21_V_per_m2": 4.41, "asymmetry": 0.0}, "Ag": {"Vzz_1e21_V_per_m2": -0.21, "asymmetry": 0.0}}}, "structure": {"cell": {"a": 3.452, "c": 7.442}, "sites": [["Ca", "2g", 0, 0, 0.2237], ["Rh", "1c", 0.5, 0.5, 0], ["Ag", "1d", 0.5, 0.5, 0.5]], "relaxed_in": "r²SCAN", "starting_structure": "a calculated one from the Alexandria database"}, "ground_state": {"method": "r²SCAN", "program": "dft", "energy_above_hull_meV_per_atom": 24, "magnetic_order": "none"}, "notes_on_the_results": {"notes": ["At Rh and Ag, a coarser mesh of k-points may change the gradient by up to a quarter, or by 0.04 × 10²¹ V/m² where it is small.", "The remaining notes are on the crystal's structure and ground state.", "Learned potentials relaxed some other structures of this formula and put them higher, and DFT didn't calculate them, so one may still be lower."]}, "run_times": {"this_property": ["r²SCAN single point with electric field gradients (4 atoms, 11,264 k-points): 14 s on 16 vCPUs (AMD EPYC).", "r²SCAN single point with electric field gradients (4 atoms, 4,536 k-points): 22 s on 4 vCPUs (AMD EPYC).", "Together these used 5.2 vCPU-minutes."]}}